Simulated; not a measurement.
{"subject": "A step of wet etching: the Si–C bond of Si(CH₃)₃–CH₃, attacked in water by water, with 3 further water molecules", "context": "The cluster is a free molecule that stands for one site of a low-k organosilicate, with no lattice to hold it. The etchant is met in rinses and every aqueous bath. Clusters and etchants are crossed systematically, so this needn't be a workable etch, and one step's rate isn't a film's etch rate.", "cluster_smiles": "C[Si:1](C)(C)[CH3:2]", "etchant_smiles": "[OH2:3]", "numbered_atoms": "1 is the centre, 2 leaves it, and 3 or an atom like it attacks. Protons on N, O, S and halogens are free to move, so the names are of the starting forms.", "total_charge": 0, "method": {"search": "A learned potential (OrbMol-v2), with a correction for the solvent that we fitted to DFT, searched at random for the complexes, intermediates and saddles, with protons passing directly or by way of the other molecules. It kept only paths on which the named etchant breaks the named bond, though a water may bind the centre too, and which leave the cluster's other bonds whole. So an attack by another of the molecules, on another bond or on a capping group may be faster. Most of that search ran on a quicker network that we taught to copy the potential, which then refined the lowest. All structures are closed shells, so no path by way of radicals, or of the solid's own electrons and holes, was searched.", "structures_and_vibrations": "B3LYP-D4 in PySCF, in a C-PCM continuum of water with SMD's radii (but at least 2 Å for metals), then converged the lowest candidates, followed each saddle downhill to both its ends by relaxations in short steps, and gave the vibrations, by differences of its forces. Its basis is def2-SVP on H to F, and def2-TZVP on heavier atoms without the main groups' f functions, with diffuse functions on N, chalcogens and halogens. Every structure, vibration and energy here is from DFT or beyond. ", "energies": "Final energies are single points by PySCF, in the def2-TZVPD basis with density fitting, in SMD's continuum of water at 25 °C, with SMD18's radii for Br and I and at least 2 Å for each metal. Elements past Kr have def2's scalar-relativistic core potentials, and there is no other relativity, no spin–orbit coupling and no counterpoise correction. The second continuum is C-PCM, with 1.2 times the van der Waals radii (1.32 Å for H, and at least 2.4 Å for metals) and no surface tensions. The values in a vacuum are on the same structures. There most ions with two or more negative charges don't bind their last electrons, which only the basis holds in. CCSD(T) is a composite estimate of its basis limit in a vacuum, with ωB97M-V's solvation energy added: Hartree–Fock in quadruple zeta, MP2's correlation extrapolated from triple and quadruple zeta (both by PySCF), and Psi4's DLPNO-CCSD(T) less its local MP2 in triple zeta, with its normal cut-offs, but for a tight one on pairs and looser ones on triples. The bases are jun-cc-pV(n+d)Z for H, B to F and Al to Cl, cc-pwCVnZ for the d block, and aug-cc-pwCVnZ less its highest diffuse shell for the heavier p block, with core potentials from Cu on. The d block's outer cores and the heavier p block's d shells are correlated, and other cores are frozen. On 14 small reactions of ours, the local approximation was 0.014 eV (0.6% of their mean size) from canonical CCSD(T) on average, and at most 0.04 eV (3%), and bound every complex a little too weakly.", "charges_and_bond_orders": "Charges, Wiberg's bond orders (both in intrinsic atomic orbitals) and frontier levels are ωB97M-V's in SMD. Atoms are numbered by their lines in that point's own structure, and angles are in degrees.", "free_energies": "A free energy adds to each method's energy the zero-point and thermal terms of a rigid rotor and harmonic oscillator, with Grimme's free-rotor entropy for soft modes, at 1 mol/L. Each state is the lowest arrangement that was found for it, with no symmetry number or entropy of conformers, so values are for one bond. Changes of conformer and of hydrogen bonds, the moves of protons away from an intermediate's centre or within the reactants' and products' complexes, and a metal's uptake of water are all taken to be fast.", "barriers_and_rates": "The barrier is the largest rise in free energy along the path, from the separate reactants, their complex, or any intermediate that is reached before that rise's top. B3LYP-D4, with estimated thermal terms, judges which minima off the path are so reached. But where such a minimum seemed deep enough to raise the barrier, and its way in lay within about 30 kJ/mol of that top, ωB97M-V at 25 °C settles it for all methods. Every method's barrier is along the path that is lowest by ωB97M-V, which needn't be its own lowest. Rates are Eyring's, with no tunnelling or recrossing. The continuum is that of pure water at 25 °C at every temperature, which is a rough stand-in for a hot or concentrated bath, and its own entropy is counted in the energy. Bringing molecules together costs a gas's entropy here, so a barrier from the separate reactants probably grows too fast with temperature, by roughly 15 kJ/mol in 100 K, and these rates give no reliable activation energy."}, "known_errors": "These calculations missed their check against measurements, in every method. On 31 measured rates of molecules in water, ωB97M-V's barriers are 13 kJ/mol (17%) off on average, which is over a hundredfold in rate. It orders 49 of 53 clearly different pairs of molecules' rates rightly, but its differences are about as far off as the measured ones are large. Against 19 etch rates of Si, Ge and their compounds, each taken as one site's barrier, it's 27 kJ/mol (30%) off, and orders only 16 of 21 clear pairs rightly, so it doesn't predict selectivities. Its 22 activation energies are 30 kJ/mol (51%) too low on average. No molecule tested an oxidation, fluoride's attack on Si, or any bond of Si or Ge but Si–O, and nothing tested HfO₂, ZrO₂, a low-k film or any III–V compound but AlN. In our own tests, three new searches in place of the one, with an earlier and less thorough way of following them up, moved 102 barriers by 4 kJ/mol (6%) on average, 13 of them by over 10, and by at most 26. Converging and vibrating the structures again in a triple-zeta basis on every atom moved 21 smaller cases' barriers by 1.2 kJ/mol (1.4%) on average, and by at most 4. The forces leave out the grid's response. Adding it, on a finer grid, moved 34 structures' free energies by 0.3 kJ/mol on average (0.4% of a typical barrier), and by at most 3.", "separate_reactants": {"about": "The zero of every level is the cluster alone at 1 mol/L, and the etchant together with its waters at 13.8 mol/L, which is pure water's 55.3 shared among such clusters, each in the continuum.", "cluster": {"centre": "Si2", "centre's_charge": 1.43, "centre's_neighbours": [{"atoms": "Si2–C5", "group": "CH₃, which leaves", "length_ang": 1.878, "bond_order": 0.85, "charge": -0.89}, {"atoms": "Si2–C1", "group": "CH₃", "length_ang": 1.878, "bond_order": 0.85, "charge": -0.89, "angle_from_the_leaving_atom": 109}, {"atoms": "Si2–C3", "group": "CH₃", "length_ang": 1.878, "bond_order": 0.85, "charge": -0.89, "angle_from_the_leaving_atom": 110}, {"atoms": "Si2–C4", "group": "CH₃", "length_ang": 1.878, "bond_order": 0.85, "charge": -0.89, "angle_from_the_leaving_atom": 109}], "highest_filled_eV": -10.368, "lowest_empty_eV": 1.235}, "etchant_with_its_waters": {"molecules": "4 H₂O", "highest_filled_eV": -11.552}}, "mechanism": "dissociative: the bond breaks before the new group binds", "lowest_path_found": [{"point": "the reactants' complex", "molecules": "SiC₄H₁₂ + 4 H₂O", "free_energy_at_25_C_kJ_per_mol": {"ωB97M-V": 21.8, "PBE0-D3(BJ)": 20.7, "r²SCAN-D4": 20.7, "LC-ωPBE-D3(BJ)": 21.4, "CCSD(T)": 23.8, "ωB97M-V in C-PCM": 30.2}, "energy_without_thermal_terms_by_ωB97M-V_kJ_per_mol": -18.6, "centre": "Si2", "centre's_charge": 1.42, "centre's_neighbours": [{"atoms": "Si2–C5", "group": "CH₃, which leaves", "length_ang": 1.877, "bond_order": 0.84, "charge": -0.89}, {"atoms": "Si2–C1", "group": "CH₃", "length_ang": 1.878, "bond_order": 0.85, "charge": -0.89, "angle_from_the_leaving_atom": 109}, {"atoms": "Si2–C3", "group": "CH₃", "length_ang": 1.878, "bond_order": 0.85, "charge": -0.89, "angle_from_the_leaving_atom": 109}, {"atoms": "Si2–C4", "group": "CH₃", "length_ang": 1.878, "bond_order": 0.85, "charge": -0.89, "angle_from_the_leaving_atom": 110}]}, {"point": "saddle 1", "what": "Between the two ends of its descents, Si2–C5 breaks and H25 moves from O7 to C5.", "unstable_mode_per_cm": "181i", "that_mode_mostly_changes": ["Si2–C5", "O7–H25"], "free_energy_at_25_C_kJ_per_mol": {"ωB97M-V": 216.9, "PBE0-D3(BJ)": 213.5, "r²SCAN-D4": 202.7, "LC-ωPBE-D3(BJ)": 219.4, "CCSD(T)": 233.0, "ωB97M-V in C-PCM": 231.4}, "energy_without_thermal_terms_by_ωB97M-V_kJ_per_mol": 190.4, "centre": "Si2", "centre's_charge": 1.54, "centre's_neighbours": [{"atoms": "Si2–C5", "group": "CH₄, which leaves", "length_ang": 2.27, "bond_order": 0.27, "charge": -0.75}, {"atoms": "Si2–C1", "group": "CH₃", "length_ang": 1.841, "bond_order": 0.92, "charge": -0.89, "angle_from_the_leaving_atom": 106}, {"atoms": "Si2–C3", "group": "CH₃", "length_ang": 1.84, "bond_order": 0.92, "charge": -0.88, "angle_from_the_leaving_atom": 106}, {"atoms": "Si2–C4", "group": "CH₃", "length_ang": 1.846, "bond_order": 0.91, "charge": -0.89, "angle_from_the_leaving_atom": 95}], "other_changing_bonds": [{"atoms": "C5–H25", "length_ang": 1.153, "bond_order": 0.75}, {"atoms": "O7–H25", "length_ang": 1.847, "bond_order": 0.07}]}, {"point": "intermediate 1", "what": "an intermediate with the bond broken and nothing in its place", "molecules": "SiC₃H₉⁺ + CH₄ + OH⁻ + 3 H₂O", "free_energy_at_25_C_kJ_per_mol": {"ωB97M-V": 207.6, "PBE0-D3(BJ)": 208.7, "r²SCAN-D4": 199.0, "LC-ωPBE-D3(BJ)": 212.4, "CCSD(T)": 223.7, "ωB97M-V in C-PCM": 231.4}, "energy_without_thermal_terms_by_ωB97M-V_kJ_per_mol": 194.2, "centre": "Si2", "centre's_charge": 1.56, "centre's_neighbours": [{"atoms": "Si2–C5", "group": "CH₄, which leaves", "length_ang": 2.56, "bond_order": 0.15, "charge": -0.63}, {"atoms": "Si2–C1", "group": "CH₃", "length_ang": 1.835, "bond_order": 0.94, "charge": -0.89, "angle_from_the_leaving_atom": 108}, {"atoms": "Si2–C3", "group": "CH₃", "length_ang": 1.832, "bond_order": 0.94, "charge": -0.9, "angle_from_the_leaving_atom": 96}, {"atoms": "Si2–C4", "group": "CH₃", "length_ang": 1.832, "bond_order": 0.94, "charge": -0.9, "angle_from_the_leaving_atom": 91}], "imaginary_modes_counted_as_real_per_cm": ["8i"]}, {"point": "held point 1", "what": "No lower saddle was found for this part, in which Si2–O7 forms and H24 moves from O7 to O6. In its place this is the structure relaxed with Si2–O7 held apart, from which DFT falls to the bonded side when it's let go.", "force_left_on_that_bond_eV_per_ang": 0.09, "free_energy_at_25_C_kJ_per_mol": {"ωB97M-V": 208.9, "PBE0-D3(BJ)": 208.5, "r²SCAN-D4": 200.1, "LC-ωPBE-D3(BJ)": 212.4, "CCSD(T)": 225.4, "ωB97M-V in C-PCM": 232.7}, "energy_without_thermal_terms_by_ωB97M-V_kJ_per_mol": 194.3, "centre": "Si2", "centre's_charge": 1.56, "centre's_neighbours": [{"atoms": "Si2–C5", "group": "CH₄, which leaves", "length_ang": 2.61, "bond_order": 0.14, "charge": -0.63}, {"atoms": "Si2–C1", "group": "CH₃", "length_ang": 1.834, "bond_order": 0.94, "charge": -0.89, "angle_from_the_leaving_atom": 105}, {"atoms": "Si2–C3", "group": "CH₃", "length_ang": 1.832, "bond_order": 0.94, "charge": -0.9, "angle_from_the_leaving_atom": 95}, {"atoms": "Si2–C4", "group": "CH₃", "length_ang": 1.83, "bond_order": 0.94, "charge": -0.89, "angle_from_the_leaving_atom": 92}, {"atoms": "Si2–O7", "group": "OH₂", "length_ang": 3.767, "bond_order": 0, "charge": -0.88, "hydrogen_bonds_accepted": 0, "angle_from_the_leaving_atom": 164}]}, {"point": "the products' complex", "molecules": "SiC₃H₁₀O + CH₄ + 3 H₂O", "free_energy_at_25_C_kJ_per_mol": {"ωB97M-V": -75.3, "PBE0-D3(BJ)": -69.6, "r²SCAN-D4": -79.6, "LC-ωPBE-D3(BJ)": -71.6, "CCSD(T)": -72.7, "ωB97M-V in C-PCM": -72.3}, "energy_without_thermal_terms_by_ωB97M-V_kJ_per_mol": -110.9, "centre": "Si2", "centre's_charge": 1.59, "centre's_neighbours": [{"atoms": "Si2–C5", "group": "CH₄, which leaves", "length_ang": 4.28, "bond_order": 0, "charge": -0.67}, {"atoms": "Si2–C1", "group": "CH₃", "length_ang": 1.866, "bond_order": 0.82, "charge": -0.91}, {"atoms": "Si2–C3", "group": "CH₃", "length_ang": 1.867, "bond_order": 0.83, "charge": -0.91}, {"atoms": "Si2–C4", "group": "CH₃", "length_ang": 1.867, "bond_order": 0.82, "charge": -0.91}, {"atoms": "Si2–O8", "group": "OH", "length_ang": 1.68, "bond_order": 0.73, "charge": -0.9, "hydrogen_bonds_accepted": 1}], "imaginary_modes_counted_as_real_per_cm": ["13i"]}], "barrier": {"at_25_C_kJ_per_mol": {"ωB97M-V": 216.9, "PBE0-D3(BJ)": 213.5, "r²SCAN-D4": 202.7, "LC-ωPBE-D3(BJ)": 219.4, "CCSD(T)": 233.0, "ωB97M-V in C-PCM": 232.7}, "range_over_the_methods_kJ_per_mol": 30.3, "that_range_as_percent_of_ωB97M-V's_barrier": 14, "by_ωB97M-V_it_runs": "from the separate reactants to saddle 1", "its_parts_by_ωB97M-V_kJ_per_mol": {"energy_in_a_vacuum": 297.2, "the_continuum": -106.8, "zero_point_energy": -9.5, "thermal_enthalpy": 3.3, "minus_T_times_entropy": 32.7}, "the_same_rise_by_the_structures'_B3LYP-D4_kJ_per_mol": 213.0}, "rates": [{"celsius": 25, "barrier_by_ωB97M-V_kJ_per_mol": 216.9, "log10_of_the_rate_per_second_in_pure_water": {"ωB97M-V": -25.2, "PBE0-D3(BJ)": -24.6, "r²SCAN-D4": -22.7, "LC-ωPBE-D3(BJ)": -25.6, "CCSD(T)": -28.0, "ωB97M-V in C-PCM": -28.0}}, {"celsius": 80, "barrier_by_ωB97M-V_kJ_per_mol": 224.1, "log10_of_the_rate_per_second_in_pure_water": {"ωB97M-V": -20.3, "PBE0-D3(BJ)": -19.8, "r²SCAN-D4": -18.2, "LC-ωPBE-D3(BJ)": -20.6, "CCSD(T)": -22.6, "ωB97M-V in C-PCM": -22.4}}, {"celsius": 160, "barrier_by_ωB97M-V_kJ_per_mol": 234.6, "log10_of_the_rate_per_second_in_pure_water": {"ωB97M-V": -15.3, "PBE0-D3(BJ)": -14.9, "r²SCAN-D4": -13.6, "LC-ωPBE-D3(BJ)": -15.6, "CCSD(T)": -17.3, "ωB97M-V in C-PCM": -17.1}}], "another_path": {"mechanism": "direct: no adduct of the new group was found to lie on the path", "points": ["the reactants' complex", {"point": "saddle 2", "what": "Between the two ends of its descents, Si2–O6 forms, Si2–C5 breaks, H23 moves from O6 to O7, H24 moves from O7 to O9, H27 moves from O8 to C5 and H28 moves from O9 to O8.", "unstable_mode_per_cm": "882i", "that_mode_mostly_changes": ["O8–H27", "C5–H27"], "free_energy_at_25_C_kJ_per_mol": {"ωB97M-V": 232.4, "PBE0-D3(BJ)": 233.3, "r²SCAN-D4": 219.0, "LC-ωPBE-D3(BJ)": 238.6, "CCSD(T)": 249.3, "ωB97M-V in C-PCM": 242.7}, "energy_without_thermal_terms_by_ωB97M-V_kJ_per_mol": 197.4, "centre": "Si2", "centre's_charge": 1.47, "centre's_neighbours": [{"atoms": "Si2–C5", "group": "CH₄, which leaves", "length_ang": 2.233, "bond_order": 0.34, "charge": -0.82}, {"atoms": "Si2–C1", "group": "CH₃", "length_ang": 1.865, "bond_order": 0.88, "charge": -0.88, "angle_from_the_leaving_atom": 92}, {"atoms": "Si2–C3", "group": "CH₃", "length_ang": 1.865, "bond_order": 0.89, "charge": -0.86, "angle_from_the_leaving_atom": 100}, {"atoms": "Si2–C4", "group": "CH₃", "length_ang": 1.864, "bond_order": 0.89, "charge": -0.86, "angle_from_the_leaving_atom": 100}, {"atoms": "Si2–O6", "group": "OH₂", "length_ang": 2.532, "bond_order": 0.14, "charge": -0.77, "hydrogen_bonds_accepted": 0, "angle_from_the_leaving_atom": 178}], "other_changing_bonds": [{"atoms": "C5–H27", "length_ang": 1.26, "bond_order": 0.57}, {"atoms": "O8–H27", "length_ang": 1.468, "bond_order": 0.23}, {"atoms": "O8–H28", "length_ang": 1.538, "bond_order": 0.21}, {"atoms": "O9–H28", "length_ang": 1.034, "bond_order": 0.65}]}, "the products' complex"], "barrier_at_25_C_kJ_per_mol": {"ωB97M-V": 232.4, "PBE0-D3(BJ)": 233.3, "r²SCAN-D4": 219.0, "LC-ωPBE-D3(BJ)": 238.6, "CCSD(T)": 249.3, "ωB97M-V in C-PCM": 242.7}}, "net_reaction": {"about": "That bond's reaction with the neutral reagent, between separate molecules in the continuum with no explicit water, each at 1 mol/L but for water, which is pure. Against eight measured equilibria, ωB97M-V's net reactions are 28 kJ/mol (109%) too favourable for the four in which HF replaces a borate's OH, and 6 (47%) off on average for the rest.", "smiles": "C[Si](C)(C)C + O >> C + C[Si](C)(C)O", "free_energy_at_25_C_kJ_per_mol": {"ωB97M-V": -100.4, "PBE0-D3(BJ)": -93.5, "r²SCAN-D4": -103.6, "LC-ωPBE-D3(BJ)": -95.4, "CCSD(T)": -98.8, "ωB97M-V in C-PCM": -106.6}, "energy_without_thermal_terms_by_ωB97M-V_kJ_per_mol": -89.4}, "other_saddles_or_held_points": {"about": "These are the structures' own B3LYP-D4 energies, with no thermal terms, above the reactants' complex. None is on the paths above.", "list": [{"between": ["the reactants' complex", "an intermediate with the bond whole"], "is_a_saddle": true, "energy_kJ_per_mol": 218.3, "changing_bonds_ang": ["C–H 1.24", "O–H 1.46", "O–H 1.06", "O–H 1.52"]}]}, "starts_in_the_search": 9379, "series": ["Si–CH₃, with OH or CH₃ on the centre, in which what changes is the number of CH₃ groups on the centre", "Si(CH₃)₃–CH₃ with each etchant"], "structures_ang": {"the separate cluster": ["C 1.409 -1.041 0.678", "Si -0.001 -0.001 0.001", "C -1.570 -1.031 -0.063", "C 0.432 0.585 -1.730", "C -0.271 1.486 1.117", "H 1.181 -1.404 1.695", "H 1.596 -1.921 0.039", "H 2.342 -0.455 0.729", "H -1.852 -1.390 0.941", "H -1.439 -1.913 -0.713", "H -2.413 -0.441 -0.460", "H 0.614 -0.270 -2.403", "H -0.386 1.187 -2.162", "H 1.342 1.208 -1.723", "H 0.635 2.114 1.165", "H -1.098 2.114 0.747", "H -0.519 1.171 2.144"], "the reactants' complex": ["C 2.320 -0.638 -2.562", "Si 1.209 -0.748 -1.052", "C 0.523 -2.490 -0.900", "C 2.208 -0.340 0.486", "C -0.210 0.467 -1.231", "O -3.458 0.390 0.969", "O -1.317 -0.655 2.343", "O -0.101 1.818 2.277", "O -2.230 2.852 0.882", "H 1.762 -0.876 -3.483", "H 3.165 -1.344 -2.487", "H 2.737 0.377 -2.674", "H -0.131 -2.581 -0.016", "H -0.073 -2.763 -1.788", "H 1.334 -3.230 -0.796", "H 2.570 0.702 0.459", "H 1.599 -0.463 1.397", "H 3.086 -1.001 0.575", "H -0.780 0.273 -2.156", "H -0.906 0.387 -0.382", "H 0.156 1.506 -1.271", "H -4.266 0.467 1.498", "H -3.101 1.311 0.904", "H -0.889 -1.315 1.777", "H -2.124 -0.374 1.844", "H 0.715 1.761 1.758", "H -0.442 0.890 2.315", "H -1.955 3.059 -0.025", "H -1.402 2.558 1.339"], "saddle 1": ["C -1.893 0.097 1.458", "Si -1.330 -0.649 -0.128", "C 0.289 -1.524 -0.162", "C -2.665 -1.512 -1.067", "C -1.148 1.076 -1.591", "O 2.738 0.850 -1.271", "O 0.950 1.642 0.395", "O 1.870 0.597 2.546", "O 3.928 -0.433 0.933", "H -1.087 0.635 1.975", "H -2.747 0.773 1.296", "H -2.235 -0.734 2.102", "H 0.122 -2.524 0.277", "H 1.057 -1.004 0.423", "H 0.642 -1.661 -1.196", "H -2.332 -1.811 -2.072", "H -2.913 -2.427 -0.499", "H -3.574 -0.899 -1.148", "H -2.218 1.245 -1.414", "H -0.738 2.039 -1.942", "H -0.952 0.342 -2.384", "H 2.291 0.214 -1.848", "H 2.004 1.202 -0.639", "H 0.852 2.605 0.425", "H -0.439 1.072 -0.682", "H 1.462 1.045 1.711", "H 1.220 -0.065 2.822", "H 3.250 -0.147 1.588", "H 3.594 -0.044 0.093"], "intermediate 1": ["C -1.355 0.505 -1.597", "Si -1.156 -1.176 -0.890", "C -0.074 -2.344 -1.796", "C -2.546 -1.822 0.113", "C 0.314 -0.981 1.197", "O 2.236 0.730 -1.369", "O 2.697 1.693 2.458", "O -1.144 2.295 1.575", "O 1.198 2.331 0.417", "H -1.787 1.206 -0.869", "H -0.409 0.902 -1.990", "H -2.065 0.398 -2.439", "H 0.902 -1.886 -2.017", "H -0.573 -2.564 -2.758", "H 0.067 -3.288 -1.249", "H -2.886 -1.077 0.849", "H -2.291 -2.764 0.619", "H -3.380 -2.013 -0.587", "H -0.334 -0.698 2.033", "H 0.224 -2.051 0.973", "H 1.372 -0.757 1.395", "H 3.195 0.807 -1.261", "H 0.102 -0.273 0.356", "H 3.534 1.379 2.087", "H 2.134 1.952 1.651", "H -0.230 2.322 1.128", "H -0.980 2.563 2.491", "H 1.844 1.367 -0.680", "H 1.390 3.244 0.159"], "held point 1": ["C -0.163 -0.146 1.519", "Si -1.142 0.255 0.022", "C -2.364 -0.988 -0.540", "C -0.443 1.464 -1.161", "C -2.942 1.968 0.819", "O 2.808 -0.681 -0.798", "O 0.981 -2.085 -2.030", "O 2.765 1.669 0.338", "O 2.989 -2.356 1.199", "H 0.654 -0.815 1.191", "H 0.293 0.752 1.962", "H -0.767 -0.678 2.269", "H -2.987 -0.611 -1.364", "H -1.792 -1.862 -0.899", "H -3.001 -1.318 0.295", "H -0.102 2.373 -0.643", "H 0.440 0.986 -1.622", "H -1.160 1.724 -1.953", "H -2.582 3.001 0.899", "H -3.123 1.716 -0.234", "H -2.197 1.336 1.361", "H 3.614 -0.737 -1.331", "H -3.870 1.798 1.383", "H 1.692 -1.537 -1.550", "H 0.656 -2.707 -1.363", "H 3.424 1.623 1.045", "H 2.590 -3.179 0.882", "H 2.795 0.753 -0.104", "H 2.933 -1.718 0.409"], "the products' complex": ["C 1.650 0.496 -1.604", "Si -0.116 1.050 -1.363", "C -1.325 -0.227 -1.990", "C -0.393 2.698 -2.195", "C 0.742 -2.632 0.642", "O -0.342 -0.803 3.535", "O -2.217 -0.190 1.628", "O -0.355 1.253 0.288", "O 1.550 0.617 2.127", "H 1.830 -0.478 -1.124", "H 1.883 0.398 -2.678", "H 2.353 1.227 -1.172", "H -1.196 -0.378 -3.075", "H -1.174 -1.197 -1.490", "H -2.366 0.093 -1.815", "H 0.287 3.465 -1.787", "H -1.429 3.047 -2.051", "H -0.206 2.622 -3.280", "H 0.433 -3.344 1.421", "H 0.001 -1.826 0.565", "H 1.719 -2.202 0.905", "H -0.491 -0.365 4.387", "H -1.616 -0.474 2.362", "H 2.157 -0.015 1.714", "H -2.429 -1.005 1.148", "H -1.091 0.743 0.715", "H 0.397 -0.299 3.110", "H 0.925 0.878 1.402", "H 0.819 -3.152 -0.324"], "saddle 2": ["C -2.425 0.172 1.300", "Si -0.870 0.063 0.276", "C -0.107 -1.637 0.251", "C 0.037 1.677 0.062", "C -2.029 0.014 -1.632", "O 0.422 0.185 2.450", "O 2.972 0.138 1.482", "O 0.560 -0.251 -2.364", "O 2.837 -0.349 -1.176", "H -3.100 -0.670 1.081", "H -2.168 0.141 2.369", "H -2.965 1.111 1.100", "H -0.387 -2.162 1.178", "H 0.989 -1.591 0.200", "H -0.471 -2.225 -0.603", "H 1.121 1.523 -0.016", "H -0.163 2.317 0.935", "H -0.303 2.203 -0.841", "H -2.609 -0.872 -1.341", "H -2.065 0.048 -2.736", "H -2.530 0.939 -1.314", "H 0.280 -0.615 2.977", "H 1.370 0.137 2.163", "H 2.918 -0.040 0.503", "H 3.523 -0.575 1.838", "H 0.592 0.468 -3.012", "H -0.784 -0.087 -1.795", "H 1.922 -0.283 -1.653", "H 3.434 0.222 -1.682"]}, "run_times": ["search by a learned potential (OrbMol-v2) plus a model of solvation (29 atoms): 1,154 s on 32 vCPUs (AMD EPYC).", "convergence of saddles, with the descents to their ends, by B3LYP-D4 in C-PCM water, in PySCF, 7 runs (29 atoms): 185 to 1,376 s each on 8 vCPUs (AMD EPYC, Intel Xeon).", "relaxation of the lowest candidates by B3LYP-D4 in C-PCM water, in PySCF, 4 runs (29 atoms): 97 to 443 s each on 8 vCPUs (AMD EPYC).", "vibrations by B3LYP-D4 in C-PCM water, in PySCF, 6 runs (29 atoms): 530 to 1,031 s each on 16 vCPUs (AMD EPYC).", "def2-TZVPD single points in PySCF, in four functionals in SMD water, and in ωB97M-V also in C-PCM and a vacuum, 12 runs (3 to 29 atoms): 18 to 1,001 s each on 4 vCPUs (AMD EPYC, Intel Xeon).", "search by a learned potential (OrbMol-v2) plus a model of solvation, 3 runs (12 to 17 atoms): 16 to 287 s each on 16 vCPUs (AMD EPYC, Intel Xeon).", "relaxation of the lowest candidates by B3LYP-D4 in C-PCM water, in PySCF, 5 runs (3 to 17 atoms): 17 to 133 s each on 4 vCPUs (AMD EPYC).", "vibrations by B3LYP-D4 in C-PCM water, in PySCF, 5 runs (3 to 17 atoms): 7 to 288 s each on 4 vCPUs (AMD EPYC, Intel Xeon).", "search by a learned potential (OrbMol-v2) plus a model of solvation, 2 runs (3 to 5 atoms): 10 to 12 s each on 4 vCPUs (AMD EPYC)."]}